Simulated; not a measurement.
{"formula": "BaSr2ZnO4", "space_group": "Cmcm", "property": "dielectric response", "method": {"name": "r²SCAN perturbation theory, at 0 K", "program": "dft", "known_error": "In our tests against measurements, in r²SCAN, electronic permittivities of main-group and closed-shell compounds were typically 4% too high (65 crystals)."}, "notes": ["The indices and the reflectance, at normal incidence, hold well below the gap and above the vibrations, and the polarisability is by Clausius and Mossotti's relation. A single permittivity is a mean over directions, and the single index and the reflectance follow from the mean electronic permittivity. The principal indices are listed lowest first, and the birefringence is their spread.", "Tensors have x along a and y in the plane of a and b, and a Born tensor is that of the atom at its site's listed position, with a row for each direction of the field. An element's sites are numbered in the structure's order.", "The listed frequencies are harmonic, at Γ and transverse, with each degenerate set given once, and a negative one is imaginary. Stability away from Γ wasn't calculated.", "The remaining notes are on the crystal's structure and ground state.", "The gap in r²SCAN is typically 20 to 30% too narrow, by our tests."], "caution": "Some of these results are doubtful; see the notes after them.", "values": {"static_permittivity": null, "electronic_permittivity": 3.77, "ionic_permittivity": null, "refractive_index": 1.94, "principal_refractive_indices": [1.913, 1.944, 1.968], "birefringence": 0.055, "reflectance_below_the_gap": 0.102, "electronic_polarisability_Å3_per_formula_unit": 15.3, "static_permittivity_tensor": null, "electronic_permittivity_tensor": [[3.87, 0, 0], [0, 3.78, 0], [0, 0, 3.66]], "born_charges_e": [{"site": "Ba", "mean": 2.64, "tensor": [[2.68, 0, 0], [0, 2.94, 0], [0, 0, 2.31]]}, {"site": "Sr", "mean": 2.4, "tensor": [[2.43, 0, 0], [0, 2.33, -0.07], [0, -0.09, 2.45]]}, {"site": "Zn", "mean": 1.86, "tensor": [[2.18, 0, 0], [0, 1.73, 0], [0, 0, 1.68]]}, {"site": "O1", "mean": -2.39, "tensor": [[-2.62, 0, 0], [0, -2.51, 0.25], [0, 0.26, -2.05]]}, {"site": "O2", "mean": -2.35, "tensor": [[-2.84, 0, 0], [0, -2.26, 0], [0, 0, -1.94]]}, {"site": "O3", "mean": -2.29, "tensor": [[-2.12, 0, 0], [0, -2.29, 0.06], [0, 0.08, -2.46]]}], "infrared_active_frequencies_cm-1": [-69, 75, 76, 85, 115, 133, 163, 163, 207, 210, 211, 228, 293, 304, 320, 342, 371, 406, 410, 501, 584], "permittivity_that_each_adds": null, "other_optical_frequencies_cm-1": [59, 66, 78, 83, 98, 127, 135, 143, 144, 177, 184, 204, 210, 212, 215, 219, 246, 298, 305, 342, 366, 379, 540, 559], "highest_polar_longitudinal_frequency_cm-1": 597}, "structure": {"cell": {"a": 3.58, "b": 12.109, "c": 12.345}, "sites": [["Ba", "4c", 0, 0.1059, 0.25], ["Sr", "8f", 0, 0.369, 0.0459], ["Zn", "4c", 0, 0.8335, 0.25], ["O", "4a", 0, 0, 0], ["O", "4c", 0, 0.4218, 0.25], ["O", "8f", 0, 0.2658, 0.6264]], "relaxed_in": "r²SCAN", "starting_structure": "a calculated one from the Alexandria database"}, "ground_state": {"method": "r²SCAN", "program": "dft", "energy_above_hull_meV_per_atom": 23, "magnetic_order": "none"}, "notes_on_the_results": {"notes": ["The static permittivity is too unsure to count as a result. A vibration at Γ is imaginary, at 69i cm⁻¹, so in r²SCAN the crystal would distort, unless zero-point motion or heat holds it. The ions' response holds only at a minimum. Moving the atoms along the vibration at 69i cm⁻¹ would lower the space group to Cmc2_1. From the electrons and the real vibrations alone, the static permittivity would be 18.7 along a, 17.5 along b and 11.7 along c, with a mean of 16.0. That leaves out a polar vibration that came out imaginary or at zero, so a real crystal's value may be far higher for a field along that vibration's dipole.", "The lowest optical vibration's kinetic energy is 49% O, 36% Ba and 12% Sr, and the highest one's 94% O.", "By site, the lowest vibration's kinetic energy is 45% O1, 36% Ba and 12% Sr.", "The structure's symmetry forbids piezoelectricity."]}, "run_times": {"this_property": ["r²SCAN DFPT Γ-point phonons, permittivity and Born charges with their ground state (16 atoms, 48 k-points, further k-points of its own for the field's response): 40 s on 16 vCPUs (AMD EPYC)."]}}